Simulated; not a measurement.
{"material": "amorphous Ti₀.₈Si₀.₂O₁.₇₁N₀.₁₉ on 4H-SiC", "family": "amorphous insulators on GaN and silicon carbide", "design": {"channel": "4H-SiC", "host": "Ti", "guest": "Si", "share": 0.2, "nitrogen": 0.1}, "what": "one cell of amorphous Ti₀.₈Si₀.₂O₁.₇₁N₀.₁₉", "formula": "Ti28N6O61Si7", "method": "Quenched from the melt with the learned potential PET-MAD, which also gave the vibrations, and relaxed with its cell in r²SCAN (our DFT code). The gap with vibrations is from one snapshot, so its difference from the gap at rest is noisy. A gap is at Γ. It passes over one filled level for every 20 anions, and up to as many empty ones that are spread over fewer than ten atoms. The number of empty levels that are passed over is 1 in r²SCAN, 0 in HSE06, and in dielectric-dependent PBE0 0 at rest and 2 in the snapshot. So those four gaps may not all end on the same level. With no empty level passed over in each, and the same filled ones, the gaps would be 2.79, 3.87, 4.74 and 4.44 eV. Our DFT code is version 0.2.0, and VASP is version 6.6.1, in our patched build r10. PET-MAD gives forces in two ways, as the gradient of its energy and by a quicker direct prediction, which needn't agree with it. This cell was quenched with the gradient, and the glasses in the method's own check against measurements with the direct forces. The optical permittivity is from r²SCAN in VASP.", "check_against_measurements": {"summary": "Barriers for holes were compared with 18 photoemission values from three groups, mostly of simple oxides on GaN. A change of insulator within one group's values was 0.63 eV off, against 1.03 eV for predicting no change, but among the metal oxides alone it was hardly better than predicting no change. Barriers for electrons failed the same check (1.6 eV off, no better than no change), and oxynitrides, the interface's own dipole and the other properties are unchecked.", "properties": {"barrier for holes": {"bar": "missed, with an error in a change of 0.63 eV, where 0.5 was allowed and predicting no change gives 1.03", "least_change_taken_as_resolved": "0.65 eV"}}, "failed": {"barrier for electrons": "an error in a change of 1.63 eV, against a bar of 0.50 and 1.60 for predicting no change"}}, "known_limit": "Against 12 measured cases on GaN and SiC, ten of this method's conduction edges were within about 0.8 eV, as often high as low. MgO's was about 3 eV too low, and that of an oxide of Al and Ti 1.5 eV too high. So a change in the barrier for electrons between insulators was no better than predicting none.", "caveats": ["By our own rule, a cell is partly crystallised if its cations' strongest Bragg peak is over half a perfect crystal's. Glassy ones have 0.15 to 0.4 of it, and some lie between.", "The hybrid's gaps of these glasses can miss those of real films by about 2 eV either way. Silica's is 9.9 eV against a measured 8.9 (Afanas'ev and Stesmans, 2000), and MgO's barriers on GaN are 2.3 eV for holes and 0.1 for electrons, against a measured 1.2 and 2.8 (Supardan and colleagues, 2019)."], "quench_ps": 14.1, "partly_crystallised": false, "density_g_cm3": 2.82, "optical_permittivity_zz": 3.812, "gap_ev": {"r2scan": 2.88, "hse06": 3.867, "dielectric_dependent_pbe0": 4.743, "dielectric_dependent_pbe0_with_vibrations": 4.711}, "cations": {"Si": {"anions_around": 4.0, "median_bond_angstrom": 1.625}, "Ti": {"anions_around": 4.857, "median_bond_angstrom": 1.886}}, "largest_force_left_ev_angstrom": 0.046, "structure_from_learned_potential": {"lattice_angstrom": [[11.503, 0.0, 0.0], [0.0, 11.503, 0.0], [0.0, 0.0, 11.503]], "sites_fractional": [["O", 0.219, 0.241, 0.0776], ["O", 0.4514, 0.2921, 0.0271], ["O", 0.2758, 0.1157, 0.5339], ["O", 0.2737, 0.8704, 0.9125], ["Ti", 0.8416, 0.1993, 0.5124], ["Ti", 0.1569, 0.8739, 0.3781], ["N", 0.0739, 0.9834, 0.4667], ["Ti", 0.8766, 0.2598, 0.8218], ["O", 0.2871, 0.9742, 0.7142], ["O", 0.7714, 0.3293, 0.9284], ["Ti", 0.315, 0.2499, 0.9608], ["O", 0.9623, 0.0932, 0.1616], ["Ti", 0.6026, 0.7131, 0.9001], ["O", 0.7295, 0.7734, 0.6133], ["O", 0.6555, 0.324, 0.1174], ["Ti", 0.9215, 0.985, 0.3951], ["Ti", 0.4623, 0.8404, 0.4742], ["Ti", 0.3785, 0.793, 0.7684], ["O", 0.3673, 0.364, 0.6344], ["Ti", 0.6717, 0.3039, 0.2769], ["O", 0.4629, 0.7545, 0.6284], ["Ti", 0.6085, 0.9874, 0.8428], ["O", 0.8263, 0.2873, 0.2388], ["Si", 0.7263, 0.6286, 0.1445], ["O", 0.9571, 0.9113, 0.0176], ["O", 0.1431, 0.2088, 0.2833], ["O", 0.6866, 0.0034, 0.7089], ["O", 0.1116, 0.5098, 0.9379], ["N", 0.0075, 0.8872, 0.2617], ["N", 0.4371, 0.7241, 0.9101], ["Ti", 0.148, 0.1261, 0.4345], ["N", 0.9576, 0.164, 0.4031], ["O", 0.4763, 0.9261, 0.8005], ["Si", 0.3645, 0.0585, 0.6236], ["N", 0.2403, 0.0059, 0.3158], ["O", 0.6727, 0.6364, 0.0148], ["O", 0.1405, 0.4766, 0.705], ["O", 0.9841, 0.6596, 0.6213], ["O", 0.3881, 0.8446, 0.1238], ["N", 0.776, 0.0468, 0.4988], ["Ti", 0.8256, 0.3665, 0.088], ["Ti", 0.5328, 0.588, 0.3589], ["Ti", 0.3897, 0.9429, 0.2522], ["Si", 0.3392, 0.7811, 0.0085], ["O", 0.6094, 0.1263, 0.9309], ["O", 0.1528, 0.9961, 0.0976], ["O", 0.3843, 0.5909, 0.3209], ["Ti", 0.9558, 0.7249, 0.2472], ["O", 0.0105, 0.6493, 0.1189], ["Ti", 0.9595, 0.9781, 0.8714], ["Ti", 0.1477, 0.6616, 0.613], ["O", 0.3883, 0.078, 0.1706], ["O", 0.8079, 0.7343, 0.1879], ["O", 0.8875, 0.1158, 0.8818], ["O", 0.9173, 0.6453, 0.3827], ["O", 0.7463, 0.5592, 0.5538], ["O", 0.1423, 0.2892, 0.5183], ["O", 0.5242, 0.3274, 0.8178], ["Ti", 0.8663, 0.687, 0.5256], ["Si", 0.4777, 0.2939, 0.6892], ["O", 0.2428, 0.3418, 0.8531], ["O", 0.7834, 0.9803, 0.2821], ["O", 0.8568, 0.2421, 0.6668], ["Si", 0.126, 0.4175, 0.8345], ["O", 0.9047, 0.9132, 0.738], ["O", 0.141, 0.7104, 0.304], ["O", 0.5907, 0.3187, 0.6072], ["O", 0.2475, 0.6838, 0.0501], ["Si", 0.2454, 0.9961, 0.8502], ["Ti", 0.2261, 0.5849, 0.3351], ["O", 0.0108, 0.3361, 0.8329], ["O", 0.9773, 0.3302, 0.1045], ["O", 0.5979, 0.4297, 0.3563], ["O", 0.2046, 0.5378, 0.4942], ["O", 0.5313, 0.5354, 0.5291], ["O", 0.1079, 0.0164, 0.8448], ["Ti", 0.22, 0.3982, 0.5845], ["O", 0.441, 0.1568, 0.6908], ["O", 0.4554, 0.9752, 0.5567], ["Ti", 0.2329, 0.1111, 0.1766], ["O", 0.6146, 0.6185, 0.2292], ["Ti", 0.7936, 0.9215, 0.6259], ["O", 0.1666, 0.776, 0.5196], ["O", 0.8057, 0.5109, 0.1418], ["O", 0.5757, 0.7265, 0.4395], ["O", 0.5302, 0.9349, 0.343], ["O", 0.8848, 0.8496, 0.4897], ["Ti", 0.9844, 0.2264, 0.2356], ["Ti", 0.6688, 0.0259, 0.3643], ["Ti", 0.5915, 0.2765, 0.9575], ["Ti", 0.6057, 0.6611, 0.6093], ["O", 0.3399, 0.8249, 0.3833], ["Si", 0.0189, 0.9647, 0.1329], ["O", 0.671, 0.8556, 0.9075], ["O", 0.6156, 0.6325, 0.7632], ["O", 0.1826, 0.4964, 0.2143], ["O", 0.3168, 0.1002, 0.9068], ["O", 0.2455, 0.7114, 0.7293], ["Ti", 0.6569, 0.4259, 0.5145], ["O", 0.7568, 0.3161, 0.4435], ["Ti", 0.1384, 0.5747, 0.0786], ["O", 0.6145, 0.1665, 0.3145]]}, "structure_after_r2scan": {"lattice_angstrom": [[11.647, -0.133, -0.27], [-0.133, 11.572, -0.171], [-0.27, -0.171, 11.355]], "sites_fractional": [["O", 0.2334, 0.2486, 0.0952], ["O", 0.4613, 0.2875, 0.0245], ["O", 0.2697, 0.1197, 0.5435], ["O", 0.2767, 0.871, 0.9118], ["Ti", 0.8377, 0.1978, 0.5134], ["Ti", 0.1561, 0.8758, 0.3732], ["N", 0.0735, 0.9841, 0.4626], ["Ti", 0.8828, 0.2567, 0.8276], ["O", 0.2883, 0.9751, 0.7169], ["O", 0.7825, 0.3286, 0.9308], ["Ti", 0.3175, 0.2502, 0.9714], ["O", 0.9457, 0.0875, 0.1664], ["Ti", 0.6015, 0.7138, 0.9031], ["O", 0.7314, 0.7713, 0.6066], ["O", 0.6634, 0.3278, 0.1145], ["Ti", 0.9187, 0.9837, 0.3939], ["Ti", 0.4615, 0.8409, 0.4763], ["Ti", 0.3823, 0.7976, 0.7645], ["O", 0.3688, 0.3684, 0.6376], ["Ti", 0.6741, 0.3002, 0.2758], ["O", 0.466, 0.7561, 0.6284], ["Ti", 0.6159, 0.9861, 0.845], ["O", 0.8288, 0.2905, 0.2448], ["Si", 0.7256, 0.6239, 0.1453], ["O", 0.9519, 0.9075, 0.0121], ["O", 0.1361, 0.2022, 0.2885], ["O", 0.6869, 0.9946, 0.7084], ["O", 0.1135, 0.5053, 0.942], ["N", 0.0055, 0.8857, 0.258], ["N", 0.4371, 0.7282, 0.9082], ["Ti", 0.1422, 0.1301, 0.4417], ["N", 0.9555, 0.1622, 0.4121], ["O", 0.4794, 0.9313, 0.8016], ["Si", 0.3618, 0.0609, 0.6296], ["N", 0.2424, 0.0036, 0.3181], ["O", 0.664, 0.6266, 0.015], ["O", 0.1455, 0.4731, 0.7091], ["O", 0.9827, 0.6592, 0.6189], ["O", 0.3898, 0.8467, 0.1254], ["N", 0.7721, 0.0451, 0.4951], ["Ti", 0.8299, 0.3677, 0.0938], ["Ti", 0.5318, 0.5828, 0.3561], ["Ti", 0.3863, 0.9456, 0.2555], ["Si", 0.3406, 0.7812, 0.0055], ["O", 0.6186, 0.1292, 0.9277], ["O", 0.1389, 0.0098, 0.0984], ["O", 0.384, 0.5889, 0.3147], ["Ti", 0.9545, 0.7239, 0.2389], ["O", 0.005, 0.6529, 0.105], ["Ti", 0.9621, 0.977, 0.8696], ["Ti", 0.1438, 0.6661, 0.607], ["O", 0.3855, 0.0789, 0.1779], ["O", 0.8059, 0.7356, 0.1818], ["O", 0.8931, 0.1137, 0.8842], ["O", 0.9194, 0.6481, 0.3769], ["O", 0.7442, 0.5604, 0.5457], ["O", 0.1431, 0.2946, 0.5191], ["O", 0.5368, 0.3381, 0.8167], ["Ti", 0.8656, 0.6873, 0.5189], ["Si", 0.4794, 0.2982, 0.6888], ["O", 0.2484, 0.3415, 0.8613], ["O", 0.7804, 0.9675, 0.2776], ["O", 0.8514, 0.2384, 0.6709], ["Si", 0.1327, 0.4129, 0.8372], ["O", 0.9055, 0.9101, 0.7335], ["O", 0.1422, 0.7146, 0.2916], ["O", 0.5841, 0.317, 0.6001], ["O", 0.2478, 0.6869, 0.0456], ["Si", 0.2449, 0.9939, 0.8521], ["Ti", 0.2282, 0.5951, 0.3358], ["O", 0.0208, 0.3263, 0.8317], ["O", 0.9788, 0.3241, 0.1131], ["O", 0.5923, 0.4201, 0.3528], ["O", 0.2048, 0.5447, 0.4945], ["O", 0.5308, 0.5328, 0.5254], ["O", 0.109, 0.0102, 0.8417], ["Ti", 0.2235, 0.406, 0.5854], ["O", 0.4406, 0.1621, 0.6974], ["O", 0.4439, 0.9766, 0.5587], ["Ti", 0.2319, 0.1145, 0.1837], ["O", 0.6225, 0.6102, 0.2343], ["Ti", 0.7914, 0.9198, 0.6211], ["O", 0.1588, 0.7775, 0.5132], ["O", 0.8117, 0.5139, 0.1452], ["O", 0.5687, 0.7235, 0.4381], ["O", 0.5282, 0.934, 0.3487], ["O", 0.8823, 0.8519, 0.4883], ["Ti", 0.9786, 0.2225, 0.2406], ["Ti", 0.6699, 0.0207, 0.3553], ["Ti", 0.5976, 0.2785, 0.9552], ["Ti", 0.6061, 0.662, 0.6062], ["O", 0.3372, 0.8202, 0.3849], ["Si", 0.0102, 0.9663, 0.1327], ["O", 0.6713, 0.8557, 0.915], ["O", 0.6183, 0.6378, 0.7621], ["O", 0.1783, 0.5027, 0.2155], ["O", 0.3126, 0.1001, 0.917], ["O", 0.2468, 0.7161, 0.7235], ["Ti", 0.6538, 0.4236, 0.5122], ["O", 0.7539, 0.3142, 0.445], ["Ti", 0.1363, 0.5841, 0.0803], ["O", 0.6215, 0.1587, 0.2967]]}, "run_times": ["r²SCAN and HSE06 on the channel's crystal in our DFT code (8 atoms): 8 s on 16 vCPUs (Intel Xeon).", "melt and quench of the insulator on the channel with PET-MAD, 10 runs (281 atoms): 1,160 to 2,213 s each on 16 vCPUs (AMD EPYC).", "r²SCAN relaxation of the stack in our DFT code, 10 runs (377 atoms): 191 to 463 s each on 16 vCPUs (AMD EPYC, Intel Xeon).", "melt, quench and vibrations of the glass with PET-MAD, on its energy's gradient, 6 runs (102 atoms): 2,100 to 6,416 s each on 4 vCPUs (AMD EPYC, Intel Xeon).", "r²SCAN relaxation of the glass in our DFT code, 6 runs (102 atoms): 145 to 628 s each on 16 vCPUs (AMD EPYC, Intel Xeon).", "levels of the glass in our DFT code, once with HSE06 and twice with dielectric-dependent PBE0, 6 runs (102 atoms): 297 to 388 s each on 16 vCPUs (AMD EPYC)."]}